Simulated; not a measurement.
{"formula": "YNi2Al2", "space_group": "P4/nmm", "property": "orbital make-up of the electronic states", "method": {"name": "r²SCAN, with Löwdin's projections of the states", "program": "our DFT code", "known_error": "In our tests on 61 crystals, our DFT code and VASP agreed within 0.05 eV on a centre and 1 point on a share nine times in ten, but another choice of orbitals often changes a share by 10 to 60% of itself, and typically moves a centre by 0.1 eV, or by 0.3 for an early metal's d and 0.7 for a metal's p."}, "notes": ["Our DFT code projects the states on free atoms' orbitals, made orthogonal by Löwdin's method, and our own script averages over energy, so counts and shares are approximate.", "A shell's centre is the mean energy of the middle 80% of its filled states, over all its element's atoms, and its marks are the means around their 10% and 90% points. Its count includes its share of the bonds, so a formally empty shell has one too.", "Energies are from the Fermi level, and states are counted down to −12 eV, or −17 for Y 4d and Al 3p. A shell may have gaps between its marks, so its centre is a mean and needn't be a level. Weight in a distant band can pull a mark far out, and the centre too.", "Densities of states are of both spins, and are converged to about 5%, except beside narrow peaks and in dips. Those at the Fermi level are averaged over about 0.1 eV, so beside a steep edge they take in its tail.", "The rest of the states lies in shells that aren't named, such as most elements' outer s, or in no orbital, as between the atoms. Most metals' empty p shells aren't projected on, so their neighbours' counts and shares take in part of that weight.", "The d shell of Y is wide enough to take in part of the neighbours' states, so its weight in the filled states and at the Fermi level can be too high."], "caution": "The crystal's structure or ground state is in some doubt; see the notes after the results.", "values": {"filled_shells": {"Y 4d": {"electrons_per_atom": 2.1, "centre_eV": -2.4, "lower_mark_eV": -5.8, "upper_mark_eV": -0.2}, "Ni 3d": {"electrons_per_atom": 8.9, "centre_eV": -2.02, "lower_mark_eV": -3.1, "upper_mark_eV": -1.1}, "Al 3p": {"electrons_per_atom": 2.4, "centre_eV": -2.87, "lower_mark_eV": -6.2, "upper_mark_eV": -0.4}}, "states_at_the_fermi_level_per_eV_per_atom": 0.74, "mean_states_per_eV_per_atom_in_ranges_from_the_fermi_level": {"−1.5 to 0 eV": 0.67, "−0.3 to 0 eV": 0.87, "0 to 0.3 eV": 0.67, "0 to 1.5 eV": 0.48}, "shares_at_the_fermi_level_percent": {"Ni 3d": 35, "Al 3p": 29, "Y 4d": 25, "the rest": 10}, "states_at_the_fermi_level_per_eV_per_atom_of_its_element": {"Y 4d": 0.94, "Ni 3d": 0.65, "Al 3p": 0.54}}, "structure": {"origin_choice": 2, "cell": {"a": 4.108, "c": 9.622}, "sites": [["Y", "2c", 0.25, 0.25, 0.2434], ["Ni", "2a", 0.75, 0.25, 0], ["Ni", "2c", 0.25, 0.25, 0.6329], ["Al", "2b", 0.75, 0.25, 0.5], ["Al", "2c", 0.25, 0.25, 0.8786]], "relaxed_in": "r²SCAN", "starting_structure": "a calculated one from the Alexandria database"}, "ground_state": {"method": "r²SCAN", "program": "our DFT code", "energy_above_hull_meV_per_atom": 56, "magnetic_order": "none"}, "notes_on_the_results": {"notes": ["Within 1.5 eV of the Fermi level the density of states, per eV and atom and averaged over about 0.1 eV, is highest (1.80) at the lower end of that range. Within 1.5 eV of the Fermi level it is lowest (0.34) at +1.35 eV.", "The remaining notes are on the crystal's structure and ground state.", "Another structure of this formula, one from OQMD in space group I4/mmm, lies 10 meV per atom below the crystal."]}, "run_times": {"this_property": ["Our DFT code, r²SCAN single point with density of states (10 atoms, 324 k-points, 1,792-point k-mesh for the density of states): 11 s on 16 vCPUs (AMD EPYC)."]}}